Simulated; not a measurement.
{"formula": "Y2Be2GeO7", "space_group": "P-42_1m", "property": "dielectric response", "method": {"name": "r²SCAN perturbation theory, at 0 K", "program": "dft", "known_error": "In our tests against measurements, in r²SCAN, electronic permittivities of main-group and closed-shell compounds were typically 4% too high (65 crystals), and static ones under 20 were 4% off (85, mostly measured at room temperature)."}, "notes": ["The indices and the reflectance, at normal incidence, hold well below the gap and above the vibrations, and the polarisability is by Clausius and Mossotti's relation. A single permittivity is a mean over directions, and the single index and the reflectance follow from the mean electronic permittivity. The principal indices are listed lowest first, and the birefringence is their spread.", "Tensors have x along a and y in the plane of a and b, and a Born tensor is that of the atom at its site's listed position, with a row for each direction of the field. An element's sites are numbered in the structure's order.", "The listed frequencies are harmonic, at Γ and transverse, with each degenerate set given once. Stability away from Γ wasn't calculated.", "The static permittivity is for a cell that keeps its shape, so it leaves out any part from a piezoelectric strain.", "The remaining notes are on the crystal's structure and ground state.", "The gap in r²SCAN is typically 20 to 30% too narrow, by our tests."], "values": {"static_permittivity": 12.1, "electronic_permittivity": 3.53, "ionic_permittivity": 8.6, "refractive_index": 1.88, "principal_refractive_indices": [1.852, 1.891, 1.891], "birefringence": 0.04, "reflectance_below_the_gap": 0.093, "electronic_polarisability_Å3_per_formula_unit": 14.3, "static_permittivity_tensor": [[13.5, 0, 0], [0, 13.5, 0], [0, 0, 9.37]], "electronic_permittivity_tensor": [[3.58, 0, 0], [0, 3.58, 0], [0, 0, 3.43]], "born_charges_e": [{"site": "Y", "mean": 3.73, "tensor": [[3.86, 0.33, -0.08], [0.33, 3.86, -0.08], [-0.29, -0.29, 3.48]]}, {"site": "Be", "mean": 1.8, "tensor": [[1.69, -0.05, -0.03], [-0.05, 1.69, -0.03], [0.14, 0.14, 2.01]]}, {"site": "Ge", "mean": 3.4, "tensor": [[3.41, 0.11, 0], [-0.11, 3.41, 0], [0, 0, 3.37]]}, {"site": "O1", "mean": -2.14, "tensor": [[-2.13, 0.05, 0], [0.05, -2.13, 0], [0, 0, -2.15]]}, {"site": "O2", "mean": -2.18, "tensor": [[-2.13, -0.22, 0], [-0.22, -2.13, 0], [-0.01, -0.01, -2.28]]}, {"site": "O3", "mean": -1.99, "tensor": [[-1.94, -0.2, 0.26], [-0.13, -2.11, 0.19], [0.23, 0.25, -1.91]]}], "infrared_active_frequencies_cm-1": [110, 153, 193, 216, 220, 256, 260, 271, 300, 322, 326, 353, 385, 394, 441, 481, 491, 526, 583, 629, 668, 770, 772, 788, 831, 836, 913, 977], "permittivity_that_each_adds": [0.41, 0.99, 0.86, 0.76, 0.69, 0.05, 1.68, 0.07, 0.35, 0.68, 0.0, 0.38, 0.18, 0.13, 0.0, 0.09, 0.0, 0.0, 0.39, 0.01, 0.17, 0.22, 0.04, 0.15, 0.02, 0.01, 0.19, 0.06], "other_optical_frequencies_cm-1": [115, 138, 142, 185, 197, 265, 269, 297, 300, 317, 343, 351, 463, 471, 482, 615, 634, 639, 750, 780, 855, 855, 901], "highest_polar_longitudinal_frequency_cm-1": 1023}, "structure": {"cell": {"a": 7.393, "c": 4.785}, "sites": [["Y", "4e", 0.1585, 0.6585, 0.4949], ["Be", "4e", 0.3648, 0.8648, 0.0479], ["Ge", "2a", 0, 0, 0], ["O", "2c", 0, 0.5, 0.8138], ["O", "4e", 0.3577, 0.8577, 0.7182], ["O", "8f", 0.0814, 0.1711, 0.7842]], "relaxed_in": "r²SCAN", "starting_structure": "a measured one from the Crystallography Open Database"}, "ground_state": {"method": "r²SCAN", "program": "dft", "energy_above_hull_meV_per_atom": 0, "magnetic_order": "none"}, "notes_on_the_results": {"notes": ["Of the 8.60 that the ions add to the mean permittivity, 1.68 comes from the vibration at 260 cm⁻¹ (kinetic energy 70% O and 21% Y), 0.99 from that at 153 cm⁻¹ (61% Y, 24% Ge and 15% O) and 0.86 from that at 193 cm⁻¹ (51% Y, 26% Ge and 19% O). The lowest vibration that adds 0.1 or more is at 110 cm⁻¹ (64% Y, 23% O and 11% Ge), and adds 0.41. The polar vibrations' mean frequency, weighted by what each adds and taken over inverse squares, is 222 cm⁻¹.", "The lowest optical vibration's kinetic energy is 64% Y, 23% O and 11% Ge, and the highest one's 51% O and 47% Be."]}, "run_times": {"this_property": ["r²SCAN DFPT Γ-point phonons, permittivity and Born charges with their ground state (24 atoms, 45 k-points, further k-points of its own for the field's response): 47 s on 16 vCPUs (Intel Xeon)."]}}